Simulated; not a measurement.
{"formula": "Ca3Pd6PtB2", "space_group": "R-3m", "property": "Bader charges", "method": {"name": "r²SCAN, with Bader's analysis of the density", "program": "our DFT code", "known_error": "In our tests on over 100 crystals, our DFT code's and VASP's mean charges of an element differed by 0.01 e in the median, and by about 0.3 e at most, in perchlorates, where our DFT code's match a calculation with all the electrons."}, "notes": ["A Bader charge is not an oxidation state: in a salt it's usually smaller, and in an alloy it also counts how the atoms share the space.", "Our own script averages the atoms' charges, and gives any maximum of the density on a bond between two like atoms of a non-metal or metalloid to those atoms.", "Electrons between the atoms, as in an electride, count as an atom's unless the density has a maximum there.", "The values leave out spin–orbit coupling."], "values": {"mean_charges_e": {"Ca": 1.39, "Pd": -0.55, "Pt": -1.12, "B": 0.12}, "mean_basin_volumes_Å3": {"Ca": 13.6, "Pd": 19.4, "Pt": 26.0, "B": 7.4}}, "structure": {"cell": {"a": 5.489, "c": 22.764}, "sites": [["Ca", "3a", 0, 0, 0], ["Ca", "6c", 0, 0, 0.1454], ["Pd", "18h", 0.1653, 0.8347, 0.3977], ["Pt", "3b", 0, 0, 0.5], ["B", "6c", 0, 0, 0.3314]], "relaxed_in": "r²SCAN", "starting_structure": "a calculated one from the Open Quantum Materials Database"}, "ground_state": {"method": "r²SCAN", "program": "our DFT code", "energy_above_hull_meV_per_atom": 28, "magnetic_order": "none"}, "run_times": {"this_property": ["Our DFT code, r²SCAN single point with Bader charges (12 atoms, 500 k-points): 34 s on 4 vCPUs (AMD EPYC)."]}}